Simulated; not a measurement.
{"formula": "ThC", "space_group": "Fm-3m", "property": "orbital make-up of the electronic states", "method": {"name": "r²SCAN, with Löwdin's projections of the states", "program": "our DFT code", "known_error": "In our tests on 61 crystals, our DFT code and VASP agreed within 0.05 eV on a centre and 1 point on a share nine times in ten, but another choice of orbitals often changes a share by 10 to 60% of itself, and typically moves a centre by 0.1 eV, or by 0.3 for an early metal's d and 0.7 for a metal's p."}, "notes": ["Our DFT code projects the states on free atoms' orbitals, made orthogonal by Löwdin's method, and our own script averages over energy, so counts and shares are approximate.", "A shell's centre is the mean energy of the middle 80% of its filled states, over all its element's atoms, and its marks are the means around their 10% and 90% points. Its count includes its share of the bonds, so a formally empty shell has one too.", "Energies are from the Fermi level, and states are counted down to −12 eV, or −17 for Th 6d and C 2p. A shell may have gaps between its marks, so its centre is a mean and needn't be a level. Weight in a distant band can pull a mark far out, and the centre too.", "Densities of states are of both spins, and are converged to about 5%, except beside narrow peaks and in dips. Those at the Fermi level are averaged over about 0.1 eV, so beside a steep edge they take in its tail.", "The rest of the states lies in shells that aren't named, such as most elements' outer s, or in no orbital, as between the atoms. Most metals' empty p shells aren't projected on, so their neighbours' counts and shares take in part of that weight.", "The d shell of Th is wide enough to take in part of the neighbours' states, so its weight in the filled states and at the Fermi level can be too high.", "The f shell of Th is empty in the free atom, so its count is mixed in from other states, and its weight in the filled states and at the Fermi level depends much on the projection.", "These states are calculated without spin–orbit coupling, which would split Th 5f and Th 6d."], "values": {"filled_shells": {"Th 6d": {"electrons_per_atom": 2.3, "centre_eV": null, "lower_mark_eV": null, "upper_mark_eV": -0.7}, "Th 5f": {"electrons_per_atom": 0.5, "centre_eV": -1.64, "lower_mark_eV": -6.2, "upper_mark_eV": -0.5}, "C 2p": {"electrons_per_atom": 3.1, "centre_eV": -1.58, "lower_mark_eV": -3.0, "upper_mark_eV": -0.6}}, "states_at_the_fermi_level_per_eV_per_atom": 0.4, "mean_states_per_eV_per_atom_in_ranges_from_the_fermi_level": {"−1.5 to 0 eV": 1.0, "−0.3 to 0 eV": 0.4, "0 to 0.3 eV": 0.36, "0 to 1.5 eV": 0.42}, "shares_at_the_fermi_level_percent": {"C 2p": 52, "Th 6d": 25, "Th 5f": 15, "the rest": 8}, "states_at_the_fermi_level_per_eV_per_atom_of_its_element": {"Th 6d": 0.2, "Th 5f": 0.12, "C 2p": 0.41}}, "structure": {"cell": {"a": 5.364}, "sites": [["Th", "4a", 0, 0, 0], ["C", "4b", 0.5, 0.5, 0.5]], "relaxed_in": "r²SCAN", "starting_structure": "a calculated one from the Materials Project"}, "ground_state": {"method": "r²SCAN", "program": "our DFT code", "energy_above_hull_meV_per_atom": 0, "magnetic_order": "none"}, "notes_on_the_results": {"notes": ["Part of Th 6d lies far down, among the s bands, which pull its lower mark down to −8.9 eV, and can pull its centre too, which comes out at −2.51 eV, so neither is given as a value.", "Within 1.5 eV of the Fermi level the density of states, per eV and atom and averaged over about 0.1 eV, is highest (1.95) at −0.90 eV. It stays above half of that from −2.18 to −0.68 eV. Within 1.5 eV of the Fermi level it is lowest (0.32) at +0.50 eV.", "The remaining notes are on the crystal's structure and ground state.", "Spin–orbit coupling takes the ground state's density of states at the Fermi level from 0.40 to 0.53 per eV per atom."]}, "run_times": {"this_property": ["Our DFT code, r²SCAN single point with density of states (2 atoms, 11×11×11 k-mesh, 21×21×21 k-mesh for the density of states): 4 s on 4 vCPUs (AMD EPYC)."]}}